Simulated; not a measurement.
{"formula": "Ba3MgIr2O9", "space_group": "P-3m1", "property": "phonon spectrum", "method": {"name": "harmonic phonons by finite displacements in r²SCAN", "program": "The DFT code for the forces and phonopy 4.13 for the interpolation, with our own scripts for the force constants and sums", "known_error": "In our tests on crystals that r²SCAN makes magnetic metals, the highest optical frequency at Γ, without any longitudinal shift, was typically 4% from the measured one and at worst 19% (12 crystals), but it gave a stable ferromagnet (hcp Co) a large imaginary mode in two programs."}, "notes": ["The force constants are from frozen waves at 4 distinct wavevectors, on a superlattice that is at least 11 Å across.", "The electrons are smeared by 0.15 eV, which weakens any anomaly that comes from the Fermi surface.", "The sums over the modes are given whether or not the crystal survives to each temperature, and leave out anharmonicity, thermal expansion, the electrons' part and the spins' part.", "The k-points can move a metal's low modes far: in our tests a denser mesh raised one by half in one metal, and made a large imaginary one real in another.", "The spectrum is that of this magnetic state, and weak moments that the real metal lacks could hide an instability.", "An instability that the Fermi surface causes between the calculated wavevectors could be missed, as could a weak one to a uniform strain.", "The Debye temperature is that of a Debye spectrum with the same mean frequency, and can lie far from the usual one, which rests on the sound waves.", "The dispersion's lines are in the reciprocal axes of the conventional cell, and run from Γ up to the wave that doubles the primitive cell. A point with * is interpolated, which is least sure for the lowest branches, and can make a real mode imaginary.", "The values leave out spin–orbit coupling.", "The remaining notes are on the crystal's structure and ground state.", "Without a U, r²SCAN can turn an insulating oxide or halide with moments into a metal.", "The magnetic orders were compared without spin–orbit coupling, which is strong on Ir, and can change which is lowest.", "r²SCAN can give a metal moments that are too large, or that the real one lacks, and can choose the wrong order."], "caution": "Some of these results are doubtful; see the notes after them.", "values": {"has_imaginary_modes": false, "highest_frequency_cm-1": 736, "optical_frequencies_at_gamma_cm-1": [110, 112, 112, 112, 112, 114, 133, 133, 134, 164, 164, 167, 174, 174, 205, 227, 279, 279, 283, 288, 288, 299, 299, 306, 339, 339, 339, 341, 341, 352, 352, 361, 400, 569, 569, 576, 577, 577, 609, 609, 626, 736], "frequencies_at_zone_boundary_cm-1": {"A": [62, 62, 76, 76, 104, 112, 124, 124, 124, 129, 136, 136, 141, 141, 145, 164, 164, 174, 250, 292, 292, 295, 295, 299, 300, 310, 310, 327, 327, 335, 335, 341, 356, 356, 369, 387, 545, 545, 582, 587, 587, 618, 618, 634, 733], "M": [86, 89, 91, 97, 98, 108, 109, 111, 117, 130, 147, 148, 161, 166, 168, 178, 221, 234, 245, 261, 272, 279, 284, 289, 309, 319, 320, 325, 333, 335, 340, 345, 351, 387, 390, 402, 541, 555, 559, 577, 584, 612, 616, 626, 713], "L": [96, 98, 99, 101, 101, 102, 110, 112, 125, 126, 133, 144, 164, 171, 174, 183, 227, 232, 238, 249, 260, 277, 285, 289, 315, 319, 322, 325, 331, 336, 339, 349, 350, 377, 401, 410, 549, 562, 566, 569, 571, 605, 618, 630, 711]}, "dispersion_cm-1": {"(ζ, 0, 0)": {"ζ = 0": [0, 0, 0, 110, 112, 112, 112, 112, 114, 133, 133, 134, 165, 165, 167, 173, 173, 205, 227, 279, 279, 283, 288, 288, 299, 299, 306, 339, 339, 339, 341, 341, 352, 352, 361, 400, 569, 569, 576, 577, 577, 609, 609, 626, 736], "ζ = 1/4*": [51, 51, 86, 102, 104, 109, 112, 113, 115, 132, 132, 141, 164, 166, 169, 186, 192, 210, 244, 266, 276, 287, 288, 289, 301, 306, 315, 335, 335, 338, 338, 347, 351, 356, 386, 400, 551, 552, 569, 580, 584, 611, 619, 628, 722], "ζ = 1/2": [86, 89, 91, 97, 98, 108, 109, 111, 117, 130, 147, 148, 161, 166, 168, 178, 221, 234, 245, 261, 272, 279, 284, 289, 309, 319, 320, 325, 333, 335, 340, 345, 351, 387, 390, 402, 541, 555, 559, 577, 584, 612, 616, 626, 713]}, "(ζ, ζ, 0)": {"ζ = 0": [0, 0, 0, 110, 112, 112, 112, 112, 114, 133, 133, 134, 165, 165, 167, 173, 173, 205, 227, 279, 279, 283, 288, 288, 299, 299, 306, 339, 339, 339, 341, 341, 352, 352, 361, 400, 569, 569, 576, 577, 577, 609, 609, 626, 736], "ζ = 1/3*": [91, 94, 94, 96, 97, 97, 114, 114, 114, 136, 144, 144, 168, 173, 173, 195, 208, 208, 273, 275, 275, 276, 278, 278, 311, 317, 317, 330, 330, 338, 345, 346, 346, 390, 396, 396, 555, 561, 561, 572, 572, 610, 610, 616, 719], "ζ = 1/2": [86, 89, 91, 97, 98, 108, 109, 111, 117, 130, 147, 148, 161, 166, 168, 178, 221, 234, 245, 261, 272, 279, 284, 289, 309, 319, 320, 325, 333, 335, 340, 345, 351, 387, 390, 402, 541, 555, 559, 577, 584, 612, 616, 626, 713]}, "(0, 0, ζ)": {"ζ = 0": [0, 0, 0, 110, 112, 112, 112, 112, 114, 133, 133, 134, 165, 165, 167, 173, 173, 205, 227, 279, 279, 283, 288, 288, 299, 299, 306, 339, 339, 339, 341, 341, 352, 352, 361, 400, 569, 569, 576, 577, 577, 609, 609, 626, 736], "ζ = 1/4*": [36, 36, 66, 95, 95, 109, 120, 122, 122, 134, 135, 135, 154, 154, 155, 167, 167, 191, 240, 286, 286, 291, 291, 292, 303, 304, 304, 334, 334, 337, 337, 343, 354, 354, 359, 396, 554, 554, 579, 585, 585, 613, 613, 630, 735], "ζ = 1/2": [62, 62, 76, 76, 104, 112, 124, 124, 124, 129, 136, 136, 141, 141, 145, 164, 164, 174, 250, 292, 292, 295, 295, 299, 300, 310, 310, 327, 327, 335, 335, 341, 356, 356, 369, 387, 545, 545, 582, 587, 587, 618, 618, 634, 733]}}, "density_of_states": {"bin_width_cm-1": 40, "percent_of_modes": [0, 2, 17, 8, 9, 3, 7, 12, 15, 5, 2, 0, 0, 4, 7, 7, 0, 1, 1]}, "mean_frequency_cm-1": 302, "mean_frequency_by_element_cm-1": {"Ba": 112, "Mg": 281, "Ir": 195, "O": 391}, "debye_temperature_of_the_mean_frequency_K": 579, "widest_gap_cm-1": 131, "branch_groups": [{"branches": 36, "range_cm-1": [0, 410], "kinetic_energy_percent": {"O": 51, "Ba": 25, "Ir": 16}}, {"branches": 5, "range_cm-1": [541, 587], "kinetic_energy_percent": {"O": 96}}, {"branches": 3, "range_cm-1": [605, 634], "kinetic_energy_percent": {"O": 96}}, {"branches": 1, "range_cm-1": [700, 736], "kinetic_energy_percent": {"O": 96}}], "zero_point_energy_meV_per_atom": 56.1, "vibrational_free_energy_meV_per_atom": {"50 K": 56, "100 K": 54, "200 K": 43, "298 K": 23, "600 K": -75, "1000 K": -262}, "vibrational_entropy_J_per_K_mol_atoms": {"50 K": 1.6, "100 K": 6.1, "200 K": 15.4, "298 K": 22.9, "600 K": 38.4, "1000 K": 50.7}, "isochoric_heat_capacity_J_per_K_mol_atoms": {"50 K": 3.8, "100 K": 9.7, "200 K": 17.0, "298 K": 20.4, "600 K": 23.6, "1000 K": 24.4}, "isochoric_specific_heat_at_298_K_J_per_g_K": 0.317, "mean_on_site_force_constant_N_per_m": {"Ba": 111, "Mg": 116, "Ir": 611, "O": 168}, "rms_displacement_along_one_axis_at_298_K_Å": {"Ba": 0.073, "Mg": 0.074, "Ir": 0.05, "O": 0.082}, "rms_displacement_along_one_axis_at_0_K_Å": {"Ba": 0.034, "Mg": 0.051, "Ir": 0.025, "O": 0.057}, "rms_displacement_by_axis_at_298_K_Å": {"Ba": {"c": 0.072, "perpendicular to c": 0.073}, "Mg": {"c": 0.074, "perpendicular to c": 0.074}, "Ir": {"c": 0.049, "perpendicular to c": 0.05}, "O": {"c": 0.082, "perpendicular to c": 0.082}}}, "structure": {"cell": {"a": 5.705, "c": 6.996}, "sites": [["Ba", "1a", 0, 0, 0], ["Ba", "2d", "1/3", "2/3", 0.3388], ["Mg", "1b", 0, 0, 0.5], ["Ir", "2d", "1/3", "2/3", 0.833], ["O", "3e", 0.5, 0, 0], ["O", "6i", 0.1726, 0.8274, 0.6748]], "relaxed_in": "r²SCAN", "starting_structure": "a calculated one from the Alexandria database"}, "ground_state": {"method": "r²SCAN", "program": "dft", "energy_above_hull_meV_per_atom": 9, "magnetic_order": "antiferromagnetic"}, "notes_on_the_results": {"notes": ["The zone's boundary is listed only where a wave doubles the cell. The softest mode there has 43% of its kinetic energy on Ir, 43% on Ba and 14% on O, and moves the atoms mostly perpendicular to c.", "It's calculated as a metal, without LO–TO splitting, so if the real crystal has a gap, the top of each band of modes may be too low.", "The forces are those of its calculated antiferromagnetic order at 0 K.", "The remaining notes are on the crystal's structure and ground state.", "The Ir ions lie on a symmetry axis and, by a rough count from the net moment, may have their d level partly filled, and no run started from a Jahn–Teller distortion that alternates from ion to ion. So r²SCAN could have missed a gap that needs such a distortion, or an order of the orbitals or charges.", "Spin–orbit coupling takes the ground state's density of states at the Fermi level from 0.17 to 0.23 per eV per atom.", "By the formula's charges, its Ir has four 5d electrons, and in an octahedron spin–orbit coupling usually leaves such an ion with no moment (J = 0). So the real crystal may well have no moments on Ir, and no order of them. In our tests K₂OsBr₆ and Ba₂YIrO₆ kept their moments even with the coupling, though both are really non-magnetic (Warzanowski et al., doi:10.1103/PhysRevB.108.125120, 2023; and Hammerath et al., arXiv:1707.06027, 2017)."]}, "run_times": {"this_property": ["r²SCAN single point, 53 runs (spin-polarised): from 26 s (30 atoms, 144 k-points) to 3.6 min (60 atoms, 72 k-points) on 16 vCPUs, summing to 71 min.", "phonopy, phonon spectrum and thermal properties from given force constants (15 atoms): 3 s on 4 vCPUs (AMD EPYC).", "phonopy, phonon density of states from given force constants (15 atoms): 2 s on 4 vCPUs (AMD EPYC).", "phonopy, phonon dispersion from given force constants (15 atoms): 2 s on 4 vCPUs (AMD EPYC).", "Together these used 19 vCPU-hours."]}}